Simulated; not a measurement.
{"film": "amorphous In–Ga–Zn oxide (In:Ga:Zn = 2:1:3)", "defect": "an added water molecule", "series": "Water molecules in amorphous In–Ga–Zn oxide (In:Ga:Zn = 2:1:3), from site to site", "method": "Plane-wave PAW DFT in our DFT code, at the one k-point (¼, ¼, ¼) and at the film's own fixed lattice. r²SCAN found the structures, with the middle of a smooth cutoff at 330 eV in the searches and then at 540 eV. HSE06, DD-PBE0 and HISS are single points at those structures, at 510 eV. DD-PBE0 has 1/ε∞ = 0.26 of exact exchange, by the film's calculated ε∞, and HISS is a double range-separated hybrid. An even number of electrons was relaxed without spin, and then tested for a lower magnetic state in r²SCAN, but not in the hybrids. \"HSE06, relaxed\" is no single point, but has each structure converged again in HSE06. At each charge DFT relaxed starting structures about the site. Where a first round of those gave a form of the wanted sort, with an even number of electrons, a learned potential proposed more. The lowest form of that sort was taken, which needn't be the lowest in the cell. Where hops were searched, it then settled, step by step, into any lower minimum that it reaches with its charge kept, either over less than 0.2 eV or, if that minimum is no hop away, by a way no higher than its lowest hop. The film wasn't annealed about it. Only the neutral molecule was searched, whole or split into two hydroxyls. For those, each H in turn was also tried on every O within 6 Å of the chosen one, so they needn't be neighbours. The first starts lay within about 3.5 Å of the chosen O, and were followed wherever they relaxed to. No dispersion correction was added, which would lower a molecule's energy in the film. Its turning and rattling are treated as harmonic vibrations, which is crude in a wide void. A formation energy counts from the free molecule at rest. The edges are from a 2×2×2 mesh through Γ. Electrons that spread over more than a quarter of the atoms are the band's, and give no value. Atoms' charges and spins, lengths and harmonic wavenumbers are r²SCAN's, the last with all but the defect's own atoms held. A free energy adds the ideal gases, those atoms' modes and an O₂'s spin states, less the chosen O's three modes for each O of the film that those atoms include or replace, and no other change in the film's vibrations or edges. To see whether the glass itself had relaxed, each of r²SCAN's forms was undone and relaxed, which can miss a gain. A form one hop away wasn't, and may include one. It's the end of a hop that was recorded, and others may end lower. In, Ga and Zn count as bonded to O, F or N within 2.65, 2.35 and 2.5 Å, and to Cl within 0.35 more. Two anions are bonded within 2.1 Å, or 2.3 with Cl. A metal's count of O leaves out an added O₂. Its bond to O is broken or made if it passes that length by 0.15 Å on both sides. Coordinates are in Å from the middle of the defect's anions, or from the O that has most of a lone hole, as are a form's distances to the chosen site and to other forms. The film's change leaves out any atom that is added or taken out, with its bonds.", "film's_making": "The film is modelled by 7 cubic, periodic and stoichiometric cells of 162 atoms, with no surface and no hydrogen of their own. A learned potential cooled each from a melt, at 10 K/ps from 1,900 to 700 K, at no pressure. 3 more of this film's cells were dropped for beginning to crystallise. r²SCAN relaxed the cells to zero pressure, though a cube keeps a shear stress of about 1 GPa, and aged them: it put a vacancy (neutral, and +2) or a proton at each O, or a hydride beside each metal atom, relaxed, undid that and relaxed again, and kept any form that was over 0.04 eV lower with no O–O or metal–metal bond. A wider search can still find lower ones. A sputtered or ALD film isn't made so, and its structure may differ.", "known_errors": "At 30 sites of ten such defects in three compositions, r²SCAN's search was repeated with up to twice the starts and other random shakes. Of their 55 forms, 51 kept their energy within 0.05 eV. The other four differed by 0.3 to 0.5 eV (20 to 35% of r²SCAN's mean gap), two each way, so a search can miss a lower form. In cells four times as large, relaxed again in r²SCAN at the lower cutoff and with no new search, 55 formation energies moved by 0.13 eV, and 39 levels by 0.12 (root mean squares; both about 9% of that gap). Those of charged added O, of two holes and of two trapped electrons moved by up to 0.5. At the same structures, 16 r²SCAN levels differed in VASP by 0.04 eV, and 47 formation energies by 0.08 (root mean squares; 3 and 6% of that gap).", "lab_check": "No energy or level of this defect in an amorphous film was compared with a measurement, so those and their trends with composition are unchecked. In crystals, the enthalpies of making Zn(OH)₂, GaOOH and In(OH)₃ from their metals' oxides and water vapour were compared with measured ones, at 298 K and with r²SCAN's harmonic modes. HSE06's were 20% off (0.14 eV for each H₂O; a root mean square), within our bar of 0.2 eV, DD-PBE0's 19%, HISS's 18% and r²SCAN's 6%. HSE06's changes between metals were off by 97% of the measured changes (0.2 eV), which misses our bar of 50%, mostly as it binds GaOOH's water too weakly. The other hybrids' were about as far off, and r²SCAN's by 25%.", "cell": {"atoms": "In24 Ga12 Zn36 O90", "side_Å": 12.63, "film's_density_g/cm³": 6.06}, "site": "cell 4, site 134, an O that was chosen beside its cell's widest void", "cell's_gap_eV": {"r²SCAN": 1.13, "HSE06": 2.23, "DD-PBE0": 3.02, "HISS": 3.15, "HSE06, relaxed": 2.29}, "charges": [{"charge": "0", "starting_structures": "168", "it_is": "two hydroxyls", "its_anions": [{"atom": "O", "its_metals_(and_how_many_O_each_has)": "Zn at 2.08 Å (4 O), In at 2.20 Å (6 O), In at 2.30 Å (6 O)", "Bader_charge_e": -1.28}, {"atom": "O", "its_metals_(and_how_many_O_each_has)": "Zn at 2.00 Å (5 O), Zn at 2.01 Å (4 O), Zn at 2.31 Å (5 O)", "Bader_charge_e": -1.3}], "hydrogen": [{"nearest_O_Å": 0.981, "next_O_Å": 1.71, "between_those_O_Å": 2.63, "nearest_O's_metals": "Zn at 2.00 Å (5 O), Zn at 2.01 Å (4 O), Zn at 2.31 Å (5 O)", "other_H_Å": 7.155, "Bader_charge_e": 0.6}, {"nearest_O_Å": 1.0, "next_O_Å": 1.6, "between_those_O_Å": 2.56, "nearest_O's_metals": "Zn at 2.08 Å (4 O), In at 2.20 Å (6 O), In at 2.30 Å (6 O)", "other_H_Å": 7.155, "Bader_charge_e": 0.62}], "from_the_chosen_site_Å": 3.13, "film's_change": {"furthest_move": "Zn by 1.28 Å", "move_over_0.5_Å": "1 Zn", "bonds_broken": "4 Zn–O", "bonds_made": "1 Zn–O"}, "atoms_within_3.5_Å_xyz": "O -1.33 -0.44 -0.02; In -0.13 1.16 0.85; O 1.22 -0.56 1.03; O 1.21 1.34 -0.78; Zn -0.08 -1.98 1.05; Ga 2.19 -0.41 -0.63; In -2.41 0.93 -1.35; O -1.65 2.45 0.00; O -1.63 0.89 2.54; O 1.96 -0.48 -2.54; Zn 0.18 -0.20 -3.24; In -2.87 -0.75 1.43; O 0.89 1.81 2.69; O -0.89 -1.81 -2.69; O 2.26 -2.42 -0.79; H 1.78 1.38 2.57", "its_own_atoms'_wavenumbers_cm⁻¹": [3362, 2999, 1194, 1084, 1028, 821, 457, 423, 387, 367, 308, 233], "formation_energy_eV": {"r²SCAN": -1.2, "HSE06": -0.89, "DD-PBE0": -0.92, "HISS": -1.11, "HSE06, relaxed": -0.85}, "to_add_for_a_free_energy_eV": {"against": "0.01 bar of H₂O", "100 °C": 0.86}, "lowest_form_of_the_other_sort": {"it_is": "a whole molecule", "its_anions": [{"atom": "O", "its_metals_(and_how_many_O_each_has)": "Zn at 2.11 Å (5 O), Zn at 2.27 Å (5 O)", "Bader_charge_e": -1.28}], "hydrogen": [{"nearest_O_Å": 1.006, "next_O_Å": 1.65, "between_those_O_Å": 2.62, "nearest_O's_metals": "Zn at 2.11 Å (5 O), Zn at 2.27 Å (5 O)", "other_H_Å": 1.524, "Bader_charge_e": 0.62}, {"nearest_O_Å": 1.005, "next_O_Å": 1.58, "between_those_O_Å": 2.51, "nearest_O's_metals": "Zn at 2.11 Å (5 O), Zn at 2.27 Å (5 O)", "other_H_Å": 1.524, "Bader_charge_e": 0.63}], "from_the_chosen_site_Å": 3.08, "film's_change": {"furthest_move": "Zn by 0.51 Å", "move_over_0.5_Å": "1 Zn", "bonds_broken": "1 Zn–O", "bonds_made": "1 Zn–O"}, "its_own_atoms'_wavenumbers_cm⁻¹": [2999, 2876, 1692, 1011, 846, 765, 402, 277, 242], "formation_energy_eV": {"r²SCAN": -0.71, "HSE06": -0.41, "DD-PBE0": -0.44, "HISS": -0.54, "HSE06, relaxed": -0.38}, "to_add_for_a_free_energy_eV": {"against": "0.01 bar of H₂O", "100 °C": 0.85}}}], "two_hydroxyls_over_the_whole_molecule_eV": {"r²SCAN": -0.49, "HSE06": -0.47, "DD-PBE0": -0.48, "HISS": -0.57, "HSE06, relaxed": -0.47}, "notes": ["At charge 0, the film doesn't go back once the defect is undone, but in r²SCAN stays 0.13 eV over where it began."], "note_on_the_runs": "A run of rough relaxations has up to four, with the time of all and the steps of the longest.", "run_times": ["rough r²SCAN relaxations of a search, in our DFT code, 45 runs (162 to 165 atoms): 85 to 3,433 s each on 4 vCPUs (AMD EPYC, Intel Xeon).", "relaxations with a learned potential, and not DFT (165 atoms): 5 s on one shared H100.", "r²SCAN relaxation and single point, in our DFT code, 4 runs (162 to 165 atoms): 184 to 190 s each on 8 vCPUs (AMD EPYC).", "single points in HSE06, DD-PBE0, HISS, with the search for lower states, in our DFT code, 2 runs (165 atoms): 48 to 50 s each on one H100.", "HSE06 relaxation and single point, in our DFT code, 2 runs (165 atoms): 23 to 27 s each on one H100.", "r²SCAN force constants by finite differences, in our DFT code, 3 runs (162 to 165 atoms): 555 to 737 s each on 8 vCPUs (AMD EPYC, Intel Xeon).", "the molecule H₂O in each method, with its modes, in our DFT code (3 atoms): 463 s on 8 vCPUs (Intel Xeon).", "rough r²SCAN relaxations of a search, in our DFT code (162 atoms): 7 s on one H200.", "r²SCAN relaxation and single point, in our DFT code (162 atoms): 18 s on one H200.", "single points in HSE06, DD-PBE0, HISS, with the search for lower states, in our DFT code (162 atoms): 35 s on one H200.", "HSE06 relaxation and single point, in our DFT code (162 atoms): 26 s on one H200.", "single points in r²SCAN, HSE06, DD-PBE0, HISS, with the search for lower states, in our DFT code (162 atoms): 97 s on one H200.", "single points in HSE06, with the search for lower states, in our DFT code (162 atoms): 31 s on one H200."]}